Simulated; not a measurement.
{"formula": "Ba6Ru3O12Cl2", "space_group": "P-3m1", "property": "effective masses", "method": {"name": "r²SCAN without spin–orbit coupling or phonons, as the bare bands' conductivity masses, averaged over each edge's carriers at 300 K", "program": "The DFT code and BoltzTraP2 26.3.1", "known_error": "We have no test on magnets or on bands as narrow as its electrons' and holes', whose masses depend strongly on the functional, and whose real carriers often hop as small polarons."}, "notes": ["A carrier's mass is the harmonic mean over directions.", "The distance to the next band is the least at one k-point, among the states within 0.1 eV of the edge.", "The masses are averaged over magnetic domains.", "The moments are held in their order, which a real crystal may have lost at 300 K. Another order, even of nearly the same energy, can halve or double a heavy mass.", "Values are capped at 50 mₑ. A heavier mass is only rough, and the interpolation's noise can make it far too light.", "The remaining notes are on the crystal's structure and ground state.", "r²SCAN can choose the wrong magnetic order, or give one to a crystal that really has none."], "caution": "Some of these results are doubtful; see the notes after them.", "structure": {"cell": {"a": 5.855, "c": 14.92}, "sites": [["Ba", "2d", "1/3", "2/3", 0.0781], ["Ba", "2d", "1/3", "2/3", 0.3612], ["Ba", "2d", "1/3", "2/3", 0.7874], ["Ru", "1a", 0, 0, 0], ["Ru", "2c", 0, 0, 0.1751], ["O", "6i", 0.1551, 0.8449, 0.9191], ["O", "6i", 0.1599, 0.8401, 0.238], ["Cl", "2d", "1/3", "2/3", 0.577]], "relaxed_in": "r²SCAN", "starting_structure": "a measured one from the Crystallography Open Database"}, "values": {"electron_mass_mₑ": 12, "electron_masses_by_direction_mₑ": {"in the ab plane": 7.9, "along c": "over 50"}, "electron_density_of_states_mass_mₑ": 8.4, "effective_density_of_conduction_states_at_300_K_per_cm3": 6.1e+20, "distance_to_the_next_conduction_band_of_its_spin_eV": 0.02, "hole_mass_mₑ": 29, "hole_masses_by_direction_mₑ": {"in the ab plane": 19, "along c": "over 50"}, "hole_density_of_states_mass_mₑ": 9.4, "effective_density_of_valence_states_at_300_K_per_cm3": 7.2e+20, "distance_to_the_next_valence_band_of_its_spin_eV": 0.01}, "ground_state": {"method": "r²SCAN", "program": "dft", "energy_above_hull_meV_per_atom": 11, "magnetic_order": "antiferromagnetic"}, "notes_on_the_results": {"notes": ["Electrons: 7.90 mₑ in the ab plane and over 11000 along c, with a harmonic mean of 11.8. Their density-of-states mass, with all bands and valleys, is 8.40 mₑ. At the edge's own wavevector, the next band of its spin lies 0.16 eV higher. Among the states within 0.1 eV of the edge, that vertical distance falls to about 0.02 eV.", "Holes: 19.1 mₑ in the ab plane and 5000 along c, with a harmonic mean of 28.6. Their density-of-states mass, with all bands and valleys, is 9.38 mₑ. At the edge's own wavevector, the next band of its spin lies 0.08 eV lower. Among the states within 0.1 eV of the edge, that vertical distance falls to about 0.01 eV.", "The gap of these bands, 0.68 eV, is well under HSE06's, 1.80, so their edges may be other states than the real ones, or have other shapes.", "The magnetic cell is twice as large as the crystal's primitive cell. That folds the bands, so the next band can be the same one, brought from another wavevector.", "The remaining notes are on the crystal's structure and ground state.", "In its magnetic order, a distortion shifts atoms by up to 0.04 Å, which is averaged out in the structure that is given.", "Without a U, the gap in r²SCAN of a compound with moments on an open d shell can be several times too narrow.", "The ground state leaves out spin–orbit coupling, which is strong on Ru, and can change or remove the moments, and with them the order and any gap."]}, "run_times": {"this_property": ["r²SCAN single point with band energies, 6 runs (46 atoms, 96 k-points, spin-polarised): from 2.5 min (bands at 22 k-points) to 8.6 min (bands at 160 k-points) on 16 vCPUs (AMD EPYC), summing to 41 min.", "BoltzTraP2, band interpolation and Boltzmann transport (46 atoms, 16 bands, 131 irreducible k-points): 4 s on 4 vCPUs (AMD EPYC).", "Together these used 11 vCPU-hours."]}}